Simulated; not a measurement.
{"property": "binding of a point defect to a dislocation", "host": "AlN", "host_structure": "wurtzite", "dislocation": "threading mixed (a+c) dislocation", "burgers_vector": "1/3⟨11-23⟩, 5.87 Å long", "line": "[0001]", "glide_plane": "{1-100}", "form": "a bonding that the learned potential proposed, split or spread over 8 Å", "defect": "Mn in place of Al", "series": ["Substitutes for Al, and its vacancy, at the threading mixed (a+c) dislocation in AlN, by defect", "Mn in place of Al at the dislocations of AlN, by dislocation"], "definition": "The defect's energy in the perfect crystal less that at its best place found at the core, each over the same cell without it, so that a positive value means attraction. The defect is defined by the atoms added and removed, and may take any shape. The main value has the Fermi level at the middle of each method's own gap, and on each side the charge that HSE06 makes stable there, among those found. The cores' own bands keep their filling.", "cell": "A periodic cell of 672 atoms, 10.0 Å long along the line, has two straight dislocations of opposite sign. Each lies 17 Å from the nearest other, and the cell was strained to cancel its mean stress, except along the line. One dislocation takes the defect.", "method": "Plane-wave PAW DFT in our DFT code, at 0 K, with no vibrations or spin–orbit coupling. Every run has a cutoff of 330 eV (the middle of its fade, and below the program's default for many elements) and Gaussian smearing of 0.01 eV. r²SCAN relaxed the structures, at its own lattice. The values in HSE06 and a dielectric-dependent r²SCAN hybrid (23.6% exact exchange, which is 1/ε∞ in r²SCAN) are single points on those. Each supercell's energy follows our DFT code's search for lower electronic states, magnetic ones included. The reference is a perfect supercell of 672 atoms with the same length along the line. Forces are under 0.02 eV/Å, at the k-point (¼, ¼, ¼). Charged cells have Kumagai and Oba's correction, with r²SCAN's static permittivity (a mean of 8.2), and the two cells are aligned by the potential at the atoms farthest from the cores. A charge counts only where our own test finds its carriers bound to the defect, and not spread through the cell or along a core. A carrier that only a hybrid's own relaxation would trap is missed.", "search": "At the core the learned potential PET-OMat made 65 relaxations, from unlike sites and from random leaps. At each charge of the main search another learned potential relaxed 45 starts. DFT relaxed 17 structures: the lowest of those and some sites picked for their strain or bonding, and at other charges its own lowest. The perfect crystal was searched likewise, with 7 in DFT.", "known_errors": "This kind of calculation missed its small check against measurements. In Si, r²SCAN binds neutral O 44% and neutral B 90% more strongly than measured, and neutral Au 53% more weakly, though measurements average over sites. A weaker check of sites, mostly against images of nitride alloys, passed with 9 of 10: in eight cases in GaN, AlN and diamond (four from one experiment) r²SCAN puts the solute on the observed side of the core, as its size alone would, and in GaN it picks the dislocation that gathers more Al, but not the one that gathers more Mg. Binding energies in other hosts, and the charge levels, are unchecked. In 15 repeats, a cell with 1.8 times the atoms changed r²SCAN's binding by 0.025 eV (3%) on average, and by up to 0.08 eV (20%) for a charged dopant in GaAs. In 5, a longer line changed it by 0.016 eV (1%) on average. In 29 random cases, two searches from different seeds, one twice as wide and neither with exchanges of atoms, gave main values within 0.05 eV in 25. For a vacancy and an interstitial in SiC they differed by 0.6 and 0.7 eV (19 and 66%). In 6 cases the energy at some charge differed by over 0.1 eV, so the other charges and the levels are less sure. On 67 bindings in 14 semiconductors, r²SCAN in VASP differed by 0.024 eV (2%) on average, and at most by 0.18 eV (43%), for Cu in InP. That leaves out five in which VASP ended in another spin state, and those in which it gave no value. In 58 tests of r²SCAN, PBEsol and RPBE on small cells, these settings gave forces within 0.5% of those at 600 eV with the default cores.", "charge": {"at_the_core": -1, "in_the_perfect_crystal": -1}, "binding_energy_eV": {"r²SCAN": 1.56, "HSE06": 1.56, "dielectric-dependent r²SCAN hybrid": 1.68}, "agreement": "All find attraction. They span 0.12 eV, or 7% of their mean size.", "by_charge": {"+2": {"r²SCAN at the core": "4 N at 1.70–1.87 Å, 2.0 μB, but not stable while the clean core is neutral, so the core itself may hold these carriers", "r²SCAN in the perfect crystal": "4 N at 1.80–1.82 Å, 2.0 μB"}, "+1": {"r²SCAN at the core": "3 N at 1.75–1.92 Å, 3.0 μB", "r²SCAN in the perfect crystal": "4 N at 1.87–1.90 Å, 3.0 μB", "binding_eV": {"r²SCAN": 1.97, "HSE06": 1.97}}, "0": {"r²SCAN at the core": "3 N at 1.82–2.02 Å, 4.0 μB", "r²SCAN in the perfect crystal": "4 N at 1.92–1.99 Å, 4.0 μB", "binding_eV": {"r²SCAN": 1.99, "HSE06": 1.91}}, "−1": {"r²SCAN at the core": "4 N at 2.13–2.32 Å, 5.0 μB", "r²SCAN in the perfect crystal": "4 N at 2.06–2.07 Å, 5.0 μB", "binding_eV": {"r²SCAN": 1.56, "HSE06": 1.56}}, "−2": {"r²SCAN at the core": "4 N + 1 Al at 2.14–2.53 Å, 4.0 μB, but not stable while the clean core is neutral, so the core itself may hold these carriers", "r²SCAN in the perfect crystal": "4 N at 2.05–2.25 Å, 4.0 μB, and metastable, as freeing carriers to a band gains 0.60 eV"}}, "charge_levels": {"about": "Transitions between the charges that count, in eV above the perfect crystal's valence edge, so with no shallow, hydrogen-like ones. HSE06 has only the charges that r²SCAN makes stable, or nearly so, in or near its gap, at the core or in the crystal. The core's are given only within the window in which the clean core stays neutral, as judged by the clean array's bands and by opening or forming a bond to trap two carriers, with like trials of one. Here it's narrowed by a deeper trap, which separate runs found by relaxing a guest's charged form without the guest.", "r²SCAN": {"crystal's_gap": 4.91, "in_the_perfect_crystal": {"+2/+1": 0.61, "+1/0": 1.2, "0/−1": 2.08}, "window": [0.9, 3.23], "at_the_core": {"+1/0": 1.18, "0/−1": 2.51}, "binding_eV_with_the_Fermi_level_at_the_window's_ends": [1.97, 1.56]}, "HSE06": {"crystal's_gap": 5.59, "in_the_perfect_crystal": {"+2/+1": 0.72, "+1/0": 1.3, "0/−1": 2.3}, "window": [1.35, 3.78], "at_the_core": {"0/−1": 2.65}, "binding_eV_with_the_Fermi_level_at_the_window's_ends": [1.92, 1.56]}}, "by_place": {"about": "r²SCAN's binding at each unlike place that it relaxed, with the charge 0 there and in the perfect crystal.", "columns": ["x from the core's middle (Å)", "y", "the clean site's volume (% over the crystal's)", "nearest atoms", "binding (eV)"], "rows": [[0.1, 4.1, 6.3, "3 N at 1.82–2.02 Å", 1.99], [-0.1, -3.8, 15.1, "4 N at 1.92–2.38 Å", 1.45], [-1.8, -3.0, 8.5, "4 N at 1.92–2.24 Å", 1.27], [1.5, 5.0, -8.5, "4 N at 1.88–2.02 Å", 0.85], [7.6, -8.5, -0.1, "4 N at 1.93–2.01 Å", 0.03, "between the dislocations"]]}, "structures_in_r²SCAN": {"about": "Of the main states. Atoms are given in Å from the guest, with z along the line, and at the core y normal to {1-100}. The crystal's nearest neighbours are 1.89 Å apart. A Löwdin charge depends on its basis, and suits only a comparison of the two places.", "clean_core": {"period_ang": 4.98, "in_4.98_ang_of_line": {"rings_of_3_4_5_or_7_atoms": {"4": 2}, "atoms_without_their_four_usual_neighbours": {"Al bonded to 3 N": 2, "N bonded to 3 Al": 2}}, "shortest_and_longest_bonds_ang": {"Al–N": [1.78, 2.21]}, "least_and_greatest_bond_angle_deg": [82, 145]}, "at_the_core": {"ang_from_the_core's_middle": 3.8, "side": "away from the extra half-plane (stretched)", "clean_site's_Voronoi_volume_percent_over_the_crystal's": 15.1, "clean_site's_neighbours": {"N": 4}, "electron's_potential_energy_at_the_clean_site_over_the_far_atoms'_eV": -0.78, "nearest_atoms": "4 N at 2.13–2.32 Å", "ang_off_its_site": 0.14, "host_atoms_that_moved_over_0.3_bonds": 0, "Lowdin_charge_e": 1.33, "moment_added_to_the_cell_muB": 5.0, "guest's_Hirshfeld_moment_muB": 4.37, "charge_correction_eV": 0.05, "atoms": ["Mn 0.00 0.00 0.00", "N 0.01 -2.05 -0.56", "N 0.11 -0.05 2.14", "N 1.97 0.89 0.11", "N -1.89 0.78 -1.10", "Al 1.99 0.87 -1.72", "Al -1.70 0.72 2.10", "N -0.17 -0.17 -3.11", "Al -0.07 -1.94 -2.45", "Al 0.00 -1.92 2.54", "Al 1.53 -2.90 0.22", "Al -1.59 -2.93 -0.14", "Al -3.30 -0.21 -0.47"]}, "in_the_perfect_crystal": {"nearest_atoms": "4 N at 2.06–2.07 Å", "ang_off_its_site": 0.0, "host_atoms_that_moved_over_0.3_bonds": 0, "Lowdin_charge_e": 1.31, "moment_added_to_the_cell_muB": 5.0, "guest's_Hirshfeld_moment_muB": 4.25, "charge_correction_eV": 0.06, "atoms": ["Mn 0.00 0.00 0.00", "N 0.00 1.95 -0.65", "N 1.69 -0.98 -0.65", "N -1.69 -0.98 -0.65", "N 0.00 0.00 2.07", "Al 0.00 1.79 2.50", "Al 1.55 -0.90 2.50", "Al -1.55 -0.90 2.50", "Al 0.00 1.80 -2.50", "Al -1.56 -0.90 -2.50", "Al 1.56 -0.90 -2.50", "N 0.00 0.00 -3.09", "Al -3.11 -0.01 -0.01", "Al -1.55 2.70 -0.01", "Al 1.55 2.70 -0.01", "Al 3.12 -0.01 -0.01", "Al 1.57 -2.69 -0.01", "Al -1.57 -2.69 -0.01"]}}, "run_times": ["r²SCAN relaxation of the host alone in the dipole's cell, with a search for lower electronic states, in our DFT code (672 atoms): 486 s on 16 vCPUs (AMD EPYC).", "a search of a defect's sites and shapes, with the learned potential PET-OMat, 2 runs (672 atoms): 173 to 212 s each on 16 vCPUs (AMD EPYC, Intel Xeon).", "r²SCAN relaxation of the defect in the dipole's cell, with a search for lower electronic states, in our DFT code, 17 runs (672 atoms): 38 to 66 s each on one H100.", "relaxations with a learned potential, and not DFT, 10 runs (672 atoms): 4 to 22 s each on one shared H100.", "r²SCAN relaxation of the host after the guest has left, in the dipole's cell, with a search for lower electronic states, in our DFT code, 5 runs (672 atoms): 23 to 27 s each on one H100.", "HSE06 single point of the defect in the dipole's cell, with a search for lower electronic states, in our DFT code, 5 runs (672 atoms): 51 to 80 s each on one H100.", "HSE06 single point of the host alone in the dipole's cell, with a search for lower electronic states, in our DFT code (672 atoms): 36 s on one H200.", "r²SCAN relaxation of carriers that the clean core traps, in the dipole's cell, with a search for lower electronic states, in our DFT code, 10 runs (672 atoms): 602 to 3,922 s each on 16 vCPUs (AMD EPYC, Intel Xeon).", "HSE06 single point of carriers that the clean core traps, in the dipole's cell, with a search for lower electronic states, in our DFT code, 2 runs (672 atoms): 37 to 50 s each on one H200.", "r²SCAN relaxation of the host after the guest has left, in the dipole's cell, with a search for lower electronic states, in our DFT code (672 atoms): 1,086 s on 16 vCPUs (Intel Xeon).", "HSE06 single point of carriers that the clean core traps, in the dipole's cell, with a search for lower electronic states, in our DFT code, 4 runs (672 atoms): 1,436 to 2,015 s each on 32 vCPUs (Intel Xeon).", "dielectric-dependent r²SCAN hybrid single point of the defect in the dipole's cell, with a search for lower electronic states, in our DFT code (672 atoms): 101 s on one H100.", "dielectric-dependent r²SCAN hybrid single point of the host alone in the dipole's cell, with a search for lower electronic states, in our DFT code (672 atoms): 53 s on one H200.", "r²SCAN relaxation of the host alone in the perfect supercell, with a search for lower electronic states, in our DFT code (672 atoms): 371 s on 16 vCPUs (AMD EPYC).", "r²SCAN relaxation of the defect in the perfect supercell, with a search for lower electronic states, in our DFT code, 7 runs (672 atoms): 34 to 70 s each on one H100.", "HSE06 single point of the defect in the perfect supercell, with a search for lower electronic states, in our DFT code, 4 runs (672 atoms): 49 to 117 s each on one H100.", "HSE06 single point of the host alone in the perfect supercell, with a search for lower electronic states, in our DFT code (672 atoms): 45 s on one H200.", "dielectric-dependent r²SCAN hybrid single point of the defect in the perfect supercell, with a search for lower electronic states, in our DFT code (672 atoms): 95 s on one H100.", "dielectric-dependent r²SCAN hybrid single point of the host alone in the perfect supercell, with a search for lower electronic states, in our DFT code (672 atoms): 54 s on one H200."]}